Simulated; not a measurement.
{"formula": "C9H6N2OS2", "space_group": "P-1", "property": "effective masses", "method": {"name": "r²SCAN+rVV10 without spin–orbit coupling or phonons, as the bare bands' conductivity masses, averaged over each edge's carriers at 300 K", "program": "The DFT code and BoltzTraP2 26.3.1"}, "notes": ["A carrier's mass is the harmonic mean over directions.", "The distance to the next band is the least at one k-point, among the states within 0.1 eV of the edge.", "Coordinates of k are in the reciprocal axes of the conventional cell."], "caution": "Some of these results are doubtful; see the notes after them.", "structure": {"cell": {"a": 3.769, "b": 10.9, "c": 11.142, "alpha": 77.62, "beta": 88.92, "gamma": 83.59}, "sites": [["C", "2i", 0.0069, 0.3952, 0.2771], ["C", "2i", 0.0204, 0.1816, 0.3908], ["C", "2i", 0.0193, 0.6126, 0.1547], ["C", "2i", 0.1058, 0.266, 0.2853], ["C", "2i", 0.1004, 0.4865, 0.1707], ["C", "2i", 0.1422, 0.7006, 0.0467], ["C", "2i", 0.1592, 0.7718, 0.5156], ["C", "2i", 0.1721, 0.1588, 0.8468], ["C", "2i", 0.2493, 0.6416, 0.5319], ["H", "2i", 0.0839, 0.8963, 0.9834], ["H", "2i", 0.0951, 0.081, 0.3994], ["H", "2i", 0.2303, 0.8339, 0.4309], ["H", "2i", 0.2506, 0.2349, 0.2103], ["H", "2i", 0.2566, 0.4526, 0.0992], ["H", "2i", 0.3902, 0.6021, 0.4606], ["O", "2i", 0.3327, 0.6749, 0.964], ["N", "2i", 0.014, 0.8236, 0.0521], ["N", "2i", 0.1707, 0.5596, 0.6326], ["S", "2i", 0.219, 0.3037, 0.747], ["S", "2i", 0.3327, 0.0215, 0.8165]], "relaxed_in": "r²SCAN+rVV10", "starting_structure": "a measured one from the Crystallography Open Database"}, "values": {"electron_mass_mₑ": 3.1, "electron_masses_by_direction_mₑ": {"at 2° from b": 1.2, "at 2° from the normal to the bc plane": 7.2, "at 2° from the normal to the ab plane": 32}, "electron_density_of_states_mass_mₑ": 4.0, "effective_density_of_conduction_states_at_300_K_per_cm3": 2e+20, "conduction_bottom_at": "zone-boundary point k = (0.5, 0.5, 0.5)", "distance_to_the_next_conduction_band_eV": 0.16, "hole_mass_mₑ": 7.5, "hole_masses_by_direction_mₑ": {"at 10° from a": 4.8, "at 18° from the normal to the ab plane": 7.7, "at 15° from b": 16}, "hole_density_of_states_mass_mₑ": 6.8, "effective_density_of_valence_states_at_300_K_per_cm3": 4.5e+20, "valence_top_at": "near k = (0.01, 0.31, −0.33)", "distance_to_the_next_valence_band_eV": 0.09}, "ground_state": {"method": "r²SCAN+rVV10", "program": "dft", "energy_above_hull_meV_per_atom": 231, "magnetic_order": "none"}, "notes_on_the_results": {"notes": ["HSE06 puts the valence top at zone-boundary point k = (0, 0, 0.5), so the holes' masses may differ from these.", "The remaining notes are on the crystal's structure and ground state.", "Its volume ends 6% smaller than in the measured structure from which it began. The calculation leaves out thermal and zero-point expansion.", "In our tests on crystals of molecules, so narrow a gap in r²SCAN+rVV10 was typically 25 to 40% narrower than HSE06's, which may itself be too narrow."], "on_the_method": {"known_error": "We have no test on crystals of molecules or on bands as narrow as its electrons' and holes', whose masses depend strongly on the functional, and whose real carriers often hop as small polarons."}}, "run_times": {"this_property": ["r²SCAN+rVV10 single point with band energies, 6 runs (40 atoms, 24 k-points): from 7 s (bands at 1 k-point) to 32 s (bands at 320 k-points) on 16 vCPUs (AMD EPYC), summing to 2.1 min.", "BoltzTraP2, band interpolation and Boltzmann transport (40 atoms, 5 bands, 491 irreducible k-points): 6 s on 4 vCPUs (AMD EPYC).", "Together these used 35 vCPU-minutes."]}}